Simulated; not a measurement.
{"formula": "CsAs3O8", "space_group": "C2/c", "property": "band gap under pressure", "method": {"name": "r²SCAN, from cells of slightly less and more volume with the shape and atoms relaxed, at 0 K", "program": "dft", "known_error": "In our tests of r²SCAN on nine mostly stiff crystals without moments, the gap's dE/d ln V was on average 1.0 eV from the measured one and its dE/dP 7 meV per GPa, though a soft crystal's error per GPa can be many times that."}, "notes": ["The remaining notes are on the crystal's structure and ground state.", "The gap in r²SCAN is typically 20 to 30% too narrow, by our tests."], "structure": {"cell": {"a": 8.566, "b": 11.747, "c": 7.625, "beta": 112.7}, "sites": [["Cs", "4e", 0, 0.0763, 0.25], ["As", "4e", 0, 0.4311, 0.25], ["As", "8f", 0.1222, 0.3267, 0.9284], ["O", "8f", 0.1038, 0.3244, 0.68], ["O", "8f", 0.1131, 0.3417, 0.1707], ["O", "8f", 0.1403, 0.4896, 0.9272], ["O", "8f", 0.1504, 0.1734, 0.9702]], "relaxed_in": "r²SCAN", "starting_structure": "a measured one from the Crystallography Open Database"}, "values": {"gap_slope_with_pressure_meV_per_GPa": 93.3, "gap_slope_with_log_volume_eV": -6.11, "least_direct_gap_slope_with_log_volume_eV": -6.11, "hydrostatic_bulk_modulus_GPa": 65.5}, "ground_state": {"method": "r²SCAN", "program": "dft", "energy_above_hull_meV_per_atom": 0, "band_gap_eV": 3.35, "magnetic_order": "none"}, "notes_on_the_results": {"notes": ["With 2% less and more volume (steps of 0.02 in ln V), and the shape and atoms relaxed, the pressure changes by +1.36 and −1.26 GPa, which is a bulk modulus of 65.5 GPa. Each 1% of volume changes a by 0.48%, b by 0.20% and c by 0.26%, and the angles too.", "The r²SCAN gap changes by +120 meV when squeezed and by −124 meV when stretched, so dE/d ln V is −6.11 eV and dE/dP is 93.3 meV per GPa.", "The gap stays direct, so the least direct gap has nearly the same slope."]}, "run_times": {"this_property": ["r²SCAN relaxation in a fixed cell, 7 runs (24 atoms, 5×5×5 k-mesh): from 20 s (3 steps) to 36 s (7 steps) on 16 vCPUs (AMD EPYC), summing to 3.3 min.", "r²SCAN single point with band energies, 3 runs (24 atoms, 30 k-points): from 7 s (bands at 24 k-points) to 13 s (bands at 56 k-points) on 16 vCPUs (AMD EPYC), summing to 29 s.", "Together these used 61 vCPU-minutes."]}}